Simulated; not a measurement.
{"material": "Ag(111) on B₂O₃(01−11) (trigonal boria structure)", "family": "metal films on oxides and halides", "design": {"metal": "Ag(111)", "substrate": "B2O3(01-11)"}, "interface": "Ag(111) on B₂O₃(01−11) (trigonal boria structure)", "metal_structure": "fcc", "model": "A clean film on a clean face, at 0 K. It is strained to a common cell with at least six of its atoms to a layer, and never to a smaller one or a multiple of that, even where the two lattices match, so it usually meets the face at many different sites. The work of adhesion is the work to part them, or twice the metal's surface energy if that is less. The contact angle follows from it by the Young–Dupré equation.", "method": "r²SCAN+rVV10 with PAW at 450 eV, in the DFT code. The learned potential PET-MAD searched for the face's reconstruction and the film's placing, and DFT relaxed the lowest that it found, with the ceramic's lower half held and the film's outer layers rigid. There is no dipole correction. Each material's crystal and surface energy, and an insulator's band edges, were calculated once beforehand, and aren't among this design's timed runs.", "check_against_measurements": {"summary": "The work of adhesion was compared with published wetting, mostly read at second hand (Harding 1970, Ogino 1973, Li 1992, Gladkikh 2015, and others). Nearly all is of liquid drops, whose works were divided by 0.78, the median ratio of the liquids' measured tensions to the calculated surface energies. On 46 pairs, changes were 0.73 J/m² off, against 0.84 for predicting none, but changes of substrate alone were no better than predicting none, and Fe, Co and Ni on silica came out about 1 J/m² too low. So the least change is supported only for a change of metal. A single contact angle, fitted to all pairs, does better, at 0.60. Pairs that reacted in the laboratory were left out, though some are allowed here, such as Ti on MgO. The angle was not scored, and the height and the barrier are unchecked. Three pairs that were found later, on Y₂O₃ and BaTiO₃, were missed by 0.4 to 0.6 J/m², and leave those figures nearly as they are. Only 16 of the listed crystals were compared, so the rest are unchecked, as are films of Sb, Bi and compounds.", "properties": {"work of adhesion": {"bar": "missed, with an error in a change of 0.73 J/m² where at most 0.45 was allowed, and 73% of signs right where 80% were needed", "least_change_taken_as_resolved": "0.8 J/m²"}}, "failed": {"a work of adhesion's change between two substrates": "an error in a change of 0.68 J/m², against a bar of 0.45 and 0.60 for predicting no change"}}, "warnings": ["To fit the cell, the film is strained by over 7% in one direction, far more than a thick film would hold. The work to part is that strained film's, while the metal's surface energy, which sets the contact angle and caps the work of adhesion, is the unstrained one."], "work_of_adhesion_J_per_m2": 0.32, "work_to_part_J_per_m2": 0.32, "work_to_part_before_sides_relax_J_per_m2": 0.33, "work_to_part_by_PET_MAD_J_per_m2": 0.16, "given_back_as_sides_relax_J_per_m2": {"film": 0.0, "ceramic": 0.01}, "contact_angle_degrees": 138, "metal_surface_energy_J_per_m2": 1.24, "ceramic_surface_energy_mean_of_both_faces_J_per_m2": 0.57, "first_layer_above_highest_ceramic_atom_angstrom": 2.66, "first_layer_to_nearest_ceramic_atom": {"Ag–O": {"least_angstrom": 2.76, "mean_angstrom": 3.31, "film_atoms": 16, "film_atoms_near_the_least": 4, "near_means_within_angstrom": 0.35}, "Ag–B": {"least_angstrom": 3.16, "mean_angstrom": 3.71, "film_atoms": 16, "film_atoms_near_the_least": 4, "near_means_within_angstrom": 0.35}}, "in_the_top_angstrom_of_a_cell_of_the_bare_face": "4 O and 3 B", "area_angstrom2": 117.2, "film_principal_strains": [0.0707, -0.0488], "angle_as_laid_between_film_shortest_in_plane_bond_and_face_shortest_repeat_degrees": 11.3, "k_mesh": [3, 3, 1], "electron_barrier_with_HSE06_edges_eV": 2.99, "ceramic_HSE06_gap_on_its_mesh_eV": 8.53, "barrier_range_over_the_middle_atoms_eV": 0.31, "barrier_definition": "The bulk's HSE06 conduction edge, lined up on the electrostatic potential at the slab's middle atoms, less the slab's r²SCAN+rVV10 Fermi level. The range is the span of those atoms' line-ups. That span is between single sites of a thin, relaxed slab, and isn't the mean's error. In 173 test designs the innermost atoms alone moved the mean by at most about 0.25 eV.", "bulk_HSE06_and_r2SCAN_edges_seconds_on_16_CPUs": 144, "crystals": ["B₂O₃ is indexed in P3121, with a = 4.324 Å, c = 8.221 Å, as DFT relaxed it. It started from the Crystallography Open Database's entry 1510796, which PET-MAD relaxed first."], "structure_relaxed_by_PET_MAD": {"cell_angstrom": [[-6.486, 9.034, 0.0], [-6.486, -9.034, 0.0], [0.0, 0.0, 30.01]], "elements": ["O", "O", "O", "B", "B", "B", "O", "O", "O", "O", "O", "O", "B", "B", "B", "O", "O", "O", "B", "B", "B", "O", "O", "O", "B", "B", "B", "O", "O", "O", "B", "B", "B", "O", "O", "O", "O", "O", "O", "B", "B", "B", "O", "O", "O", "O", "O", "O", "B", "B", "B", "O", "O", "O", "O", "O", "O", "B", "B", "B", "O", "O", "O", "B", "B", "B", "O", "O", "O", "B", "B", "B", "O", "O", "O", "B", "B", "B", "O", "O", "O", "O", "O", "O", "B", "B", "B", "O", "O", "O", "O", "O", "O", "B", "B", "B", "O", "O", "O", "O", "O", "O", "B", "B", "B", "O", "O", "O", "B", "B", "B", "O", "O", "O", "B", "B", "B", "O", "O", "O", "B", "B", "B", "O", "O", "O", "O", "O", "O", "B", "B", "B", "O", "O", "O", "Ag", "Ag", "Ag", "Ag", "Ag", "Ag", "Ag", "Ag", "Ag", "Ag", "Ag", "Ag", "Ag", "Ag", "Ag", "Ag", "Ag", "Ag", "Ag", "Ag", "Ag", "Ag", "Ag", "Ag", "Ag", "Ag", "Ag", "Ag", "Ag", "Ag", "Ag", "Ag", "Ag", "Ag", "Ag", "Ag", "Ag", "Ag", "Ag", "Ag", "Ag", "Ag", "Ag", "Ag", "Ag", "Ag", "Ag", "Ag", "Ag", "Ag", "Ag", "Ag", "Ag", "Ag", "Ag", "Ag", "Ag", "Ag", "Ag", "Ag", "Ag", "Ag", "Ag", "Ag"], "positions_angstrom": [[-6.876, 1.654, 5.5], [-2.552, 1.654, 5.5], [-11.2, 1.654, 5.5], [-6.295, 0.506, 5.929], [-1.971, 0.506, 5.929], [-10.619, 0.506, 5.929], [-2.619, -0.705, 5.776], [-11.267, -0.705, 5.776], [-6.943, -0.705, 5.776], [-8.33, 3.383, 6.043], [-4.006, 3.383, 6.043], [-6.168, -5.652, 6.043], [-7.436, 2.461, 6.46], [-3.112, 2.461, 6.46], [-5.274, -6.573, 6.46], [-5.858, 4.724, 6.381], [-8.02, -4.31, 6.381], [-3.696, -4.31, 6.381], [-8.817, 4.572, 6.436], [-4.493, 4.572, 6.436], [-6.655, -4.462, 6.436], [-5.186, 0.568, 6.755], [-0.862, 0.568, 6.755], [-9.51, 0.568, 6.755], [-6.646, 5.764, 6.763], [-8.808, -3.27, 6.763], [-4.484, -3.27, 6.763], [-8.018, 5.652, 6.752], [-10.18, -3.382, 6.752], [-5.857, -3.382, 6.752], [-2.884, -1.299, 6.985], [-11.532, -1.299, 6.985], [-7.208, -1.299, 6.985], [-6.144, 6.954, 7.182], [-8.306, -2.08, 7.182], [-3.982, -2.08, 7.182], [-7.13, 2.213, 7.79], [-2.806, 2.213, 7.79], [-4.968, -6.821, 7.79], [-5.494, 0.044, 7.98], [-1.17, 0.044, 7.98], [-9.818, 0.044, 7.98], [-2.213, -0.85, 8.108], [-10.861, -0.85, 8.108], [-6.537, -0.85, 8.108], [-8.79, 3.432, 8.932], [-4.467, 3.432, 8.932], [-6.629, -5.603, 8.932], [-7.719, 2.578, 8.971], [-3.395, 2.578, 8.971], [-5.557, -6.456, 8.971], [-4.79, 0.453, 9.068], [-0.466, 0.453, 9.068], [-9.113, 0.453, 9.068], [-6.159, 4.891, 9.532], [-8.321, -4.143, 9.532], [-3.997, -4.143, 9.532], [-9.447, 4.095, 9.93], [-5.123, 4.095, 9.93], [-7.285, -4.939, 9.93], [-8.012, 6.233, 9.938], [-10.174, -2.801, 9.938], [-5.85, -2.801, 9.938], [-6.65, 6.078, 9.995], [-8.811, -2.956, 9.995], [-4.488, -2.956, 9.995], [-7.139, 2.162, 10.154], [-2.815, 2.162, 10.154], [-4.977, -6.872, 10.154], [-2.324, -1.736, 10.257], [-10.972, -1.736, 10.256], [-6.649, -1.735, 10.254], [-3.687, -1.895, 10.339], [-5.85, 7.139, 10.34], [-8.012, -1.893, 10.334], [-5.089, 0.191, 10.383], [-0.765, 0.192, 10.384], [-9.412, 0.189, 10.383], [-1.817, -0.578, 10.794], [-10.466, -0.579, 10.793], [-6.142, -0.579, 10.793], [-9.105, 3.888, 11.246], [-4.79, 3.882, 11.248], [-6.945, -5.148, 11.247], [-7.691, 1.707, 11.324], [-3.369, 1.708, 11.325], [-5.528, -7.326, 11.325], [-8.745, 0.843, 11.388], [-4.424, 0.845, 11.388], [-6.584, -8.188, 11.389], [-6.522, 5.188, 12.249], [-8.68, -3.839, 12.234], [-4.349, -3.839, 12.251], [-5.487, 4.278, 12.329], [-7.642, -4.745, 12.325], [-9.794, 4.293, 12.328], [-7.102, 2.076, 12.524], [-2.781, 2.072, 12.526], [-11.419, 2.068, 12.527], [-8.282, 6.395, 13.222], [-10.457, -2.644, 13.2], [-6.121, -2.651, 13.231], [-7.171, 5.629, 13.376], [-9.353, -3.42, 13.356], [-5.024, -3.437, 13.378], [-3.671, -1.354, 13.677], [-5.838, 7.694, 13.63], [-7.994, -1.352, 13.653], [-2.298, -1.455, 13.647], [-10.949, -1.455, 13.622], [-6.62, -1.464, 13.653], [-9.468, 3.743, 13.55], [-5.175, 3.725, 13.552], [-7.327, -5.289, 13.55], [-6.636, 8.77, 13.937], [-8.796, -0.271, 13.931], [-4.472, -0.274, 13.963], [-1.511, -0.409, 14.022], [-10.159, -0.415, 14.005], [-5.834, -0.422, 14.042], [-7.421, 1.84, 13.834], [-3.086, 1.833, 13.84], [-5.226, -7.22, 13.84], [-8.312, 0.934, 14.295], [-3.984, 0.936, 14.313], [-6.145, -8.096, 14.309], [-6.882, 5.021, 14.59], [-9.088, -4.042, 14.562], [-4.762, -4.085, 14.574], [-6.259, 3.8, 14.39], [-8.422, -5.241, 14.378], [-4.071, -5.266, 14.382], [-6.87, 2.657, 14.819], [-2.508, 2.636, 14.816], [-4.616, -6.44, 14.821], [-9.078, -0.21, 17.464], [-10.699, 2.054, 17.424], [-11.898, -0.79, 17.448], [-13.103, -3.574, 17.435], [-7.846, 2.606, 17.42], [-12.296, 4.349, 17.462], [-13.528, 1.458, 17.446], [-14.736, -1.329, 17.45], [-9.439, 4.895, 17.492], [-13.921, 6.596, 17.459], [-15.114, 3.75, 17.52], [-16.382, 0.904, 17.436], [-11.079, 7.135, 17.45], [-10.263, -3.032, 17.428], [-17.956, 3.198, 17.511], [-12.719, 9.363, 17.452], [-7.86, 0.935, 19.797], [-9.491, 3.174, 19.78], [-10.704, 0.379, 19.796], [-11.912, -2.461, 19.802], [-13.146, -5.283, 19.796], [-11.094, 5.451, 19.819], [-12.33, 2.628, 19.788], [-13.532, -0.2, 19.81], [-14.738, -3.012, 19.817], [-12.724, 7.707, 19.819], [-13.931, 4.897, 19.819], [-15.168, 2.044, 19.803], [-16.372, -0.761, 19.807], [-15.57, 7.146, 19.811], [-16.771, 4.326, 19.826], [-18.002, 1.489, 19.807], [-6.674, 2.08, 22.157], [-8.296, 4.339, 22.157], [-9.512, 1.516, 22.157], [-10.728, -1.308, 22.157], [-11.944, -4.131, 22.157], [-9.917, 6.597, 22.157], [-11.133, 3.774, 22.157], [-12.35, 0.951, 22.157], [-13.566, -1.872, 22.157], [-11.539, 8.856, 22.157], [-12.755, 6.033, 22.157], [-13.971, 3.21, 22.157], [-15.187, 0.386, 22.157], [-14.376, 8.291, 22.157], [-15.592, 5.468, 22.157], [-16.808, 2.645, 22.157], [-9.377, -0.178, 24.51], [-10.998, 2.08, 24.51], [-12.214, -0.743, 24.51], [-13.43, -3.566, 24.51], [-8.161, 2.645, 24.51], [-12.62, 4.339, 24.51], [-13.836, 1.516, 24.51], [-15.052, -1.308, 24.51], [-9.782, 4.903, 24.51], [-14.241, 6.597, 24.51], [-15.457, 3.774, 24.51], [-16.673, 0.951, 24.51], [-11.404, 7.162, 24.51], [-10.593, -3.001, 24.51], [-18.295, 3.21, 24.51], [-13.025, 9.42, 24.51]]}, "structure_relaxed_by_DFT": {"cell_angstrom": [[-6.486, 9.034, 0.0], [-6.486, -9.034, 0.0], [0.0, 0.0, 30.01]], "elements": ["O", "O", "O", "B", "B", "B", "O", "O", "O", "O", "O", "O", "B", "B", "B", "O", "O", "O", "B", "B", "B", "O", "O", "O", "B", "B", "B", "O", "O", "O", "B", "B", "B", "O", "O", "O", "O", "O", "O", "B", "B", "B", "O", "O", "O", "O", "O", "O", "B", "B", "B", "O", "O", "O", "O", "O", "O", "B", "B", "B", "O", "O", "O", "B", "B", "B", "O", "O", "O", "B", "B", "B", "O", "O", "O", "B", "B", "B", "O", "O", "O", "O", "O", "O", "B", "B", "B", "O", "O", "O", "O", "O", "O", "B", "B", "B", "O", "O", "O", "O", "O", "O", "B", "B", "B", "O", "O", "O", "B", "B", "B", "O", "O", "O", "B", "B", "B", "O", "O", "O", "B", "B", "B", "O", "O", "O", "O", "O", "O", "B", "B", "B", "O", "O", "O", "Ag", "Ag", "Ag", "Ag", "Ag", "Ag", "Ag", "Ag", "Ag", "Ag", "Ag", "Ag", "Ag", "Ag", "Ag", "Ag", "Ag", "Ag", "Ag", "Ag", "Ag", "Ag", "Ag", "Ag", "Ag", "Ag", "Ag", "Ag", "Ag", "Ag", "Ag", "Ag", "Ag", "Ag", "Ag", "Ag", "Ag", "Ag", "Ag", "Ag", "Ag", "Ag", "Ag", "Ag", "Ag", "Ag", "Ag", "Ag", "Ag", "Ag", "Ag", "Ag", "Ag", "Ag", "Ag", "Ag", "Ag", "Ag", "Ag", "Ag", "Ag", "Ag", "Ag", "Ag"], "positions_angstrom": [[-6.876, 1.654, 5.5], [-2.552, 1.654, 5.5], [-11.2, 1.654, 5.5], [-6.295, 0.506, 5.929], [-1.971, 0.506, 5.929], [-10.619, 0.506, 5.929], [-2.619, -0.705, 5.776], [-11.267, -0.705, 5.776], [-6.943, -0.705, 5.776], [-8.33, 3.383, 6.043], [-4.006, 3.383, 6.043], [-6.168, -5.652, 6.043], [-7.436, 2.461, 6.46], [-3.112, 2.461, 6.46], [-5.274, -6.573, 6.46], [-5.858, 4.724, 6.381], [-8.02, -4.31, 6.381], [-3.696, -4.31, 6.381], [-8.817, 4.572, 6.436], [-4.493, 4.572, 6.436], [-6.655, -4.462, 6.436], [-5.186, 0.568, 6.755], [-0.862, 0.568, 6.755], [-9.51, 0.568, 6.755], [-6.646, 5.764, 6.763], [-8.808, -3.27, 6.763], [-4.484, -3.27, 6.763], [-8.018, 5.652, 6.752], [-10.18, -3.382, 6.752], [-5.857, -3.382, 6.752], [-2.884, -1.299, 6.985], [-11.532, -1.299, 6.985], [-7.208, -1.299, 6.985], [-6.144, 6.954, 7.182], [-8.306, -2.08, 7.182], [-3.982, -2.08, 7.182], [-7.13, 2.213, 7.79], [-2.806, 2.213, 7.79], [-4.968, -6.821, 7.79], [-5.494, 0.044, 7.98], [-1.17, 0.044, 7.98], [-9.818, 0.044, 7.98], [-2.213, -0.85, 8.108], [-10.861, -0.85, 8.108], [-6.537, -0.85, 8.108], [-8.79, 3.432, 8.932], [-4.467, 3.432, 8.932], [-6.629, -5.603, 8.932], [-7.719, 2.578, 8.971], [-3.395, 2.578, 8.971], [-5.557, -6.456, 8.971], [-4.79, 0.453, 9.068], [-0.466, 0.453, 9.068], [-9.113, 0.453, 9.068], [-6.159, 4.891, 9.532], [-8.321, -4.143, 9.532], [-3.997, -4.143, 9.532], [-9.447, 4.095, 9.93], [-5.123, 4.095, 9.93], [-7.285, -4.939, 9.93], [-8.012, 6.233, 9.938], [-10.174, -2.801, 9.938], [-5.85, -2.801, 9.938], [-6.65, 6.078, 9.995], [-8.811, -2.956, 9.995], [-4.488, -2.956, 9.995], [-7.139, 2.162, 10.154], [-2.815, 2.162, 10.154], [-4.977, -6.872, 10.154], [-2.324, -1.736, 10.27], [-10.972, -1.737, 10.27], [-6.648, -1.736, 10.269], [-3.689, -1.887, 10.32], [-5.851, 7.147, 10.321], [-8.013, -1.886, 10.317], [-5.092, 0.2, 10.392], [-0.768, 0.201, 10.392], [-9.416, 0.2, 10.392], [-1.821, -0.574, 10.788], [-10.469, -0.574, 10.788], [-6.145, -0.574, 10.788], [-9.106, 3.881, 11.239], [-4.787, 3.878, 11.24], [-6.942, -5.154, 11.238], [-7.695, 1.728, 11.335], [-3.373, 1.729, 11.336], [-5.534, -7.305, 11.336], [-8.753, 0.86, 11.385], [-4.43, 0.86, 11.386], [-6.592, -8.173, 11.386], [-6.511, 5.202, 12.22], [-8.668, -3.827, 12.206], [-4.344, -3.829, 12.22], [-5.478, 4.295, 12.333], [-7.633, -4.731, 12.328], [-9.793, 4.302, 12.332], [-7.101, 2.1, 12.514], [-2.78, 2.101, 12.515], [-11.424, 2.098, 12.516], [-8.287, 6.412, 13.173], [-10.454, -2.623, 13.15], [-6.123, -2.626, 13.178], [-7.181, 5.64, 13.35], [-9.348, -3.396, 13.332], [-5.024, -3.409, 13.35], [-3.682, -1.334, 13.626], [-5.847, 7.699, 13.616], [-8.004, -1.333, 13.61], [-2.309, -1.444, 13.617], [-10.958, -1.445, 13.597], [-6.63, -1.443, 13.611], [-9.47, 3.764, 13.55], [-5.162, 3.756, 13.553], [-7.316, -5.263, 13.549], [-6.644, 8.781, 13.929], [-8.806, -0.252, 13.914], [-4.48, -0.25, 13.932], [-1.522, -0.396, 13.989], [-10.171, -0.397, 13.966], [-5.845, -0.394, 13.984], [-7.416, 1.857, 13.837], [-3.086, 1.86, 13.841], [-5.238, -7.19, 13.842], [-8.324, 0.955, 14.264], [-3.99, 0.956, 14.279], [-6.155, -8.081, 14.275], [-6.912, 5.025, 14.549], [-9.088, -4.01, 14.531], [-4.765, -4.04, 14.542], [-6.252, 3.82, 14.398], [-8.412, -5.207, 14.387], [-4.076, -5.227, 14.393], [-6.853, 2.663, 14.803], [-2.511, 2.665, 14.797], [-4.647, -6.399, 14.804], [-9.082, -0.235, 17.461], [-10.69, 2.038, 17.464], [-11.906, -0.801, 17.455], [-13.097, -3.582, 17.451], [-7.846, 2.601, 17.459], [-12.304, 4.323, 17.474], [-13.535, 1.448, 17.466], [-14.744, -1.348, 17.448], [-9.444, 4.88, 17.482], [-13.924, 6.571, 17.447], [-15.112, 3.742, 17.535], [-16.391, 0.883, 17.458], [-11.084, 7.121, 17.449], [-10.27, -3.043, 17.444], [-17.956, 3.189, 17.509], [-12.733, 9.348, 17.459], [-7.876, 0.932, 19.777], [-9.5, 3.186, 19.774], [-10.716, 0.372, 19.779], [-11.919, -2.457, 19.787], [-13.148, -5.276, 19.779], [-11.101, 5.456, 19.791], [-12.343, 2.626, 19.774], [-13.546, -0.203, 19.785], [-14.747, -3.01, 19.791], [-12.736, 7.704, 19.79], [-13.935, 4.906, 19.8], [-15.187, 2.041, 19.787], [-16.386, -0.766, 19.788], [-15.578, 7.143, 19.786], [-16.776, 4.331, 19.803], [-18.02, 1.488, 19.781], [-6.666, 2.083, 22.103], [-8.288, 4.341, 22.103], [-9.504, 1.518, 22.103], [-10.72, -1.305, 22.103], [-11.936, -4.128, 22.103], [-9.909, 6.6, 22.103], [-11.125, 3.777, 22.103], [-12.341, 0.954, 22.103], [-13.557, -1.87, 22.103], [-11.53, 8.858, 22.103], [-12.746, 6.035, 22.103], [-13.963, 3.212, 22.103], [-15.179, 0.389, 22.103], [-14.368, 8.294, 22.103], [-15.584, 5.471, 22.103], [-16.8, 2.647, 22.103], [-9.368, -0.176, 24.456], [-10.99, 2.083, 24.456], [-12.206, -0.74, 24.456], [-13.422, -3.564, 24.456], [-8.152, 2.647, 24.456], [-12.611, 4.341, 24.456], [-13.827, 1.518, 24.456], [-15.044, -1.305, 24.456], [-9.774, 4.906, 24.456], [-14.233, 6.6, 24.456], [-15.449, 3.777, 24.456], [-16.665, 0.954, 24.456], [-11.395, 7.164, 24.456], [-10.585, -2.999, 24.456], [-18.286, 3.212, 24.456], [-13.017, 9.423, 24.456]]}, "run_times": ["search of a film's placings with PET-MAD (199 atoms): 138 s on 16 vCPUs (AMD EPYC).", "r²SCAN+rVV10 relaxation of a slab, 5 runs (64 to 199 atoms): 94 to 566 s each on 16 vCPUs (AMD EPYC).", "r²SCAN+rVV10 levels of a slab (199 atoms): 205 s on 16 vCPUs (AMD EPYC)."]}